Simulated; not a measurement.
{"formula": "BaTi2O5", "space_group": "C2", "property": "phonon spectrum", "method": {"name": "harmonic phonons by finite displacements in r²SCAN", "program": "The DFT code for the forces and phonopy 4.13 for the dynamical matrices, with our own scripts for the force constants, their interpolation and the sums", "known_error": "In our tests of r²SCAN on insulators without moments, the highest optical frequency at Γ, without any longitudinal shift, was typically 1.3% from the measured one (91 crystals) and the entropy at 298 K 1.2% (62), with nine in ten within about 6 and 4%, but one soft polar mode was 30% too low. Those tests had phonopy's usual interpolation, and not this one, which hasn't been tested against measurement. It's least sure for the softest sound waves, which it can make too stiff or too soft, and so for the displacements, above all in layers, chains or molecules."}, "notes": ["The force constants are from frozen waves at 6 distinct wavevectors, on a superlattice that is at least 7 Å across. One 10.5 Å across wasn't run, since it might have passed our limits on one calculation's memory, time or number of runs.", "The LO–TO splitting is from Born charges and ε∞ found by perturbation theory with r²SCAN.", "The optical frequencies at Γ are without the shift of the longitudinal modes.", "On a superlattice under 10 Å across the displacements may be off by 5% or more, since it has few of the long waves on which they rest.", "The sums over the modes are given whether or not the crystal survives to each temperature, and leave out anharmonicity and thermal expansion.", "An instability between the calculated wavevectors could be missed, as could a weak one to a uniform strain.", "The Debye temperature is that of a Debye spectrum with the same mean frequency, and can lie far from the usual one, which rests on the sound waves.", "Wavevectors q are in the reciprocal axes of the conventional cell.", "The remaining notes are on the crystal's structure and ground state.", "The gap in r²SCAN is typically 20 to 30% too narrow, by our tests."], "values": {"has_imaginary_modes": false, "highest_frequency_cm-1": 892, "optical_frequencies_at_gamma_cm-1": [74, 89, 90, 93, 97, 100, 109, 121, 124, 131, 148, 156, 156, 159, 174, 178, 186, 192, 203, 207, 223, 232, 234, 261, 265, 270, 276, 278, 279, 290, 303, 305, 306, 316, 320, 322, 330, 334, 337, 345, 348, 353, 360, 372, 375, 400, 410, 414, 422, 427, 455, 480, 481, 500, 524, 528, 537, 549, 566, 574, 592, 644, 651, 692, 702, 755, 783, 833, 885], "highest_longitudinal_frequency_at_gamma_cm-1": 888, "frequencies_at_zone_boundary_cm-1": {"q = (1, 0, 0)": [53, 66, 68, 71, 73, 81, 91, 100, 108, 120, 124, 126, 148, 149, 153, 155, 168, 176, 177, 189, 194, 204, 206, 219, 237, 243, 254, 258, 265, 267, 271, 281, 283, 298, 303, 305, 307, 317, 327, 328, 335, 335, 340, 349, 365, 376, 384, 389, 408, 414, 415, 456, 462, 469, 475, 490, 519, 523, 531, 550, 555, 568, 576, 610, 650, 666, 700, 767, 792, 792, 846, 878], "q = (0, 0, 1/2)": [59, 61, 69, 72, 80, 81, 93, 95, 100, 115, 118, 119, 142, 147, 148, 158, 166, 176, 182, 197, 202, 205, 210, 232, 236, 246, 266, 268, 270, 285, 285, 290, 291, 294, 297, 305, 311, 326, 326, 328, 337, 338, 341, 350, 353, 371, 379, 379, 390, 412, 421, 430, 450, 473, 480, 488, 500, 524, 539, 547, 550, 566, 574, 599, 655, 658, 721, 728, 746, 786, 882, 892], "q = (1, 0, 1/2)": [68, 68, 73, 80, 82, 83, 90, 95, 105, 109, 117, 127, 147, 150, 155, 155, 169, 179, 189, 191, 193, 196, 206, 212, 231, 235, 239, 262, 263, 269, 273, 287, 288, 302, 302, 302, 309, 328, 329, 333, 334, 335, 343, 354, 357, 364, 377, 391, 406, 412, 418, 449, 457, 468, 476, 498, 516, 524, 534, 547, 552, 568, 574, 602, 631, 698, 720, 748, 774, 784, 866, 875], "q = (1/2, 1/2, 0)": [75, 79, 83, 84, 85, 95, 105, 117, 121, 130, 147, 158, 161, 164, 171, 173, 181, 192, 205, 209, 211, 221, 227, 242, 250, 254, 260, 266, 272, 280, 291, 303, 312, 318, 328, 340, 345, 354, 356, 363, 368, 378, 384, 387, 398, 407, 411, 414, 422, 431, 432, 440, 452, 465, 474, 484, 497, 520, 577, 583, 592, 594, 634, 636, 686, 689, 746, 746, 827, 833, 840, 846], "q = (1/2, 1/2, 1/2)": [75, 78, 81, 85, 88, 95, 98, 122, 122, 126, 145, 156, 159, 164, 170, 177, 180, 192, 194, 212, 216, 224, 230, 238, 251, 256, 264, 266, 275, 287, 293, 297, 310, 314, 324, 337, 346, 350, 360, 361, 365, 382, 385, 394, 396, 406, 413, 416, 423, 427, 432, 435, 454, 471, 475, 482, 491, 523, 579, 583, 590, 595, 635, 636, 687, 690, 746, 747, 825, 835, 841, 846]}, "dispersion_cm-1": {"(ζ, 0, 0)": {"ζ = 0": [0, 0, 0, 74, 89, 90, 93, 97, 100, 114, 124, 125, 131, 148, 156, 157, 170, 178, 183, 192, 193, 203, 207, 223, 232, 239, 261, 265, 271, 275, 279, 281, 290, 303, 305, 306, 316, 323, 326, 330, 337, 345, 348, 350, 360, 372, 375, 396, 410, 414, 422, 427, 429, 480, 481, 492, 513, 524, 528, 549, 558, 566, 574, 628, 649, 651, 702, 754, 783, 804, 841, 885], "ζ = 1/2*": [35, 39, 63, 72, 84, 87, 92, 98, 99, 113, 121, 126, 141, 151, 154, 155, 163, 177, 183, 191, 193, 204, 210, 222, 230, 240, 259, 264, 267, 270, 274, 281, 294, 298, 305, 306, 310, 322, 325, 329, 333, 337, 342, 352, 365, 375, 378, 395, 405, 414, 418, 438, 452, 475, 477, 492, 519, 523, 527, 550, 556, 567, 575, 620, 643, 664, 701, 761, 784, 801, 843, 882], "ζ = 1": [53, 66, 68, 71, 73, 81, 91, 100, 108, 120, 124, 126, 148, 149, 153, 155, 168, 176, 177, 189, 194, 204, 206, 219, 237, 243, 254, 258, 265, 267, 271, 281, 283, 298, 303, 305, 307, 317, 327, 328, 335, 335, 340, 349, 365, 376, 384, 389, 408, 414, 415, 456, 462, 469, 475, 490, 519, 523, 531, 550, 555, 568, 576, 610, 650, 666, 700, 767, 792, 792, 846, 878]}, "(0, ζ, 0)": {"ζ = 0": [0, 0, 0, 74, 89, 90, 93, 97, 100, 109, 121, 124, 131, 148, 156, 159, 163, 174, 178, 186, 192, 203, 207, 223, 232, 234, 261, 266, 270, 276, 278, 290, 302, 303, 306, 308, 320, 322, 330, 331, 334, 345, 348, 353, 360, 367, 375, 400, 410, 415, 422, 426, 455, 478, 481, 492, 500, 524, 529, 537, 549, 574, 592, 644, 651, 692, 702, 755, 769, 783, 833, 885], "ζ = 1/2*": [75, 79, 83, 83, 85, 95, 106, 117, 121, 129, 149, 154, 159, 165, 171, 174, 179, 195, 203, 211, 215, 220, 228, 240, 245, 257, 259, 267, 269, 279, 291, 307, 314, 317, 330, 337, 349, 350, 359, 362, 368, 372, 381, 392, 397, 409, 415, 418, 421, 427, 430, 439, 456, 459, 474, 487, 497, 519, 578, 583, 592, 594, 635, 636, 687, 688, 746, 746, 827, 832, 840, 846], "ζ = 1": [53, 66, 68, 71, 73, 81, 91, 100, 108, 120, 124, 126, 148, 149, 153, 155, 168, 176, 177, 189, 194, 204, 206, 219, 237, 243, 254, 258, 265, 267, 271, 281, 283, 298, 303, 305, 307, 317, 327, 328, 335, 335, 340, 349, 365, 376, 384, 389, 408, 414, 415, 456, 462, 469, 475, 490, 519, 523, 531, 550, 555, 568, 576, 610, 650, 666, 700, 767, 792, 792, 846, 878]}, "(0, 0, ζ)": {"ζ = 0": [0, 0, 0, 78, 89, 92, 95, 97, 100, 109, 124, 131, 147, 150, 156, 158, 172, 178, 184, 192, 203, 207, 212, 223, 232, 244, 265, 268, 275, 276, 279, 285, 290, 305, 305, 310, 316, 323, 327, 330, 337, 338, 345, 348, 360, 364, 372, 375, 401, 410, 415, 427, 455, 478, 480, 481, 500, 524, 528, 549, 564, 566, 574, 598, 651, 658, 702, 741, 760, 783, 885, 888], "ζ = 1/4*": [34, 38, 48, 74, 87, 91, 93, 97, 100, 112, 120, 124, 145, 149, 155, 157, 164, 180, 184, 194, 203, 204, 210, 228, 234, 245, 266, 268, 271, 280, 283, 287, 290, 300, 302, 309, 312, 324, 329, 329, 337, 337, 342, 349, 357, 369, 374, 378, 395, 413, 417, 428, 453, 473, 480, 486, 500, 524, 531, 549, 557, 566, 574, 598, 655, 656, 709, 737, 753, 785, 883, 890], "ζ = 1/2": [59, 61, 69, 72, 80, 81, 93, 95, 100, 115, 118, 119, 142, 147, 148, 158, 166, 176, 182, 197, 202, 205, 210, 232, 236, 246, 266, 268, 270, 285, 285, 290, 291, 294, 297, 305, 311, 326, 326, 328, 337, 338, 341, 350, 353, 371, 379, 379, 390, 412, 421, 430, 450, 473, 480, 488, 500, 524, 539, 547, 550, 566, 574, 599, 655, 658, 721, 728, 746, 786, 882, 892]}}, "density_of_states": {"bin_width_cm-1": 50, "percent_of_modes": [0, 9, 7, 10, 9, 10, 10, 9, 7, 6, 3, 5, 3, 2, 2, 3, 3, 1]}, "mean_frequency_cm-1": 354, "mean_frequency_by_element_cm-1": {"Ba": 104, "Ti": 320, "O": 417}, "debye_temperature_of_the_mean_frequency_K": 679, "widest_gap_cm-1": 0, "zero_point_energy_meV_per_atom": 65.8, "vibrational_free_energy_meV_per_atom": {"50 K": 66, "100 K": 64, "200 K": 55, "298 K": 38, "600 K": -49, "1000 K": -221}, "vibrational_entropy_J_per_K_mol_atoms": {"50 K": 1.3, "100 K": 4.9, "200 K": 12.9, "298 K": 19.8, "600 K": 34.8, "1000 K": 47.0}, "isochoric_heat_capacity_J_per_K_mol_atoms": {"50 K": 2.9, "100 K": 8.0, "200 K": 15.4, "298 K": 19.2, "600 K": 23.1, "1000 K": 24.2}, "isochoric_specific_heat_at_298_K_J_per_g_K": 0.49, "mean_on_site_force_constant_N_per_m": {"Ba": 109, "Ti": 382, "O": 199}, "rms_displacement_along_one_axis_at_298_K_Å": {"Ba": 0.082, "Ti": 0.066, "O": 0.082}, "rms_displacement_along_one_axis_at_0_K_Å": {"Ba": 0.036, "Ti": 0.039, "O": 0.057}, "rms_displacement_by_axis_at_298_K_Å": {"Ba": {"a": 0.088, "b": 0.071, "c": 0.085}, "Ti": {"a": 0.062, "b": 0.063, "c": 0.072}, "O": {"a": 0.079, "b": 0.08, "c": 0.084}}}, "measured": ["Measured: highest zone-centre phonon 881.5 cm⁻¹ (confocal Raman)."], "structure": {"cell": {"a": 16.902, "b": 3.926, "c": 9.475, "beta": 102.98}, "sites": [["Ba", "2a", 0, 0, 0], ["Ba", "4c", 0.1317, 0.9979, 0.4836], ["Ti", "4c", 0.0387, 0.4714, 0.7095], ["Ti", "4c", 0.1665, 0.5054, 0.1955], ["Ti", "4c", 0.2064, 0.5098, 0.8729], ["O", "2b", 0, 0.51, 0.5], ["O", "4c", 0.035, 0.0162, 0.7093], ["O", "4c", 0.0577, 0.5111, 0.2111], ["O", "4c", 0.1084, 0.5051, 0.9263], ["O", "4c", 0.1525, 0.5059, 0.6858], ["O", "4c", 0.1753, 0.0065, 0.1627], ["O", "4c", 0.2109, 0.5032, 0.3776], ["O", "4c", 0.2352, 0.0073, 0.8991]], "relaxed_in": "r²SCAN", "starting_structure": "a measured one from the Crystallography Open Database"}, "ground_state": {"method": "r²SCAN", "program": "dft", "energy_above_hull_meV_per_atom": 5, "magnetic_order": "none"}, "notes_on_the_results": {"notes": ["For the interpolation, each force constant, apart from the dipoles' part, which is summed by Ewald's method, is shared among its pair's periodic images, with weights that fall as the seventh power of their distance, and the shares are then adjusted to meet Born and Huang's conditions of rotational invariance and zero stress. That leaves the modes at the superlattice's own wavevectors as they were calculated.", "The zone's boundary is listed only where a wave doubles the cell. The softest mode there has 69% of its kinetic energy on Ba and 28% on Ti, and moves the atoms mostly along c. Ba moves furthest.", "The spectrum has no gap wider than 6 cm⁻¹.", "The dispersion's lines are in the reciprocal axes of the conventional cell, and run from Γ up to the wave that doubles the primitive cell. A point with * is interpolated, which is least sure for the lowest branches, and can make a real mode imaginary, or an imaginary one real. At ζ = 0 the longitudinal modes have their shift for that direction. On a superlattice under 10 Å across, a low mode with * can be off by half or more, as one was in our test of HfVGe."]}, "run_times": {"this_property": ["r²SCAN single point, 329 runs: from 15 s (24 atoms, 80 k-points) to 1.9 min (48 atoms, 40 k-points) on 16 vCPUs, summing to 4.0 h.", "r²SCAN DFPT permittivity and Born charges with their ground state (24 atoms, 36 k-points, further k-points of its own for the field's response): 31 s on 16 vCPUs (AMD EPYC).", "phonopy, phonon spectrum and thermal properties from given force constants (24 atoms): 28 s on 4 vCPUs (Intel Xeon).", "phonopy, phonon spectrum and thermal properties from given force constants (24 atoms): 67 s on 1 vCPU (Intel Xeon).", "phonopy, phonon density of states from given force constants (24 atoms): 24 s on 1 vCPU (Intel Xeon).", "phonopy, phonon dispersion from given force constants (24 atoms): 1 s on 1 vCPU (Intel Xeon).", "Together these used 64 vCPU-hours."]}}